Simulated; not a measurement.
{"formula": "BiSiF7", "space_group": "P2_1", "property": "spontaneous polarisation and its reversal", "method": {"name": "r²SCAN, by the Berry phase along a path from a relaxed non-polar structure, at 0 K", "program": "The DFT code, with our own scripts for that structure, the path, the branch and the barrier", "known_error": "In our tests on 22 ferroelectric phases, the polarisation at 0 K was typically 28% from the one measured at finite temperature and usually too high, by half or more in all five with barriers under 5 meV per atom. At worst it was 6.6 times the measured one in SrBi₂Ta₂O₉ and 3.5 times in Sn₂P₂S₆, or 1.9 and 2.3 times other published values, which we took up only after seeing those misses. No measurement tests the barrier or the field."}, "notes": ["The polarisation is the change from the reference, a non-polar structure halfway to the reversed crystal, on the one branch that the Berry phase follows over 7 points of a path from there to the crystal, which are interpolated and not relaxed. It is the charge that this route carries, and one that moves other atoms, or turns whole molecules, can give another size or the opposite sign.", "The reference was relaxed with its symmetry held, and is given with its own axes, origin and order of sites.", "The shifts of the crystal's sites run from the reference to the crystal, and are measured from the mean of the F atoms.", "The reference is the top of the path. Another route could be easier.", "The ideal field comes from the path's steepest slope of the energy against the polarisation, with the whole crystal turning over at once. Real crystals switch at far lower fields, by moving the walls between domains, if they don't break down first.", "Of six far references that were found, DFT was given only the one that a learned potential, PET-OMat, chose after relaxing each itself. No value here is the potential's.", "References were sought only in the crystal's primitive cell. An antipolar order that needs a larger cell wasn't tried, and could lie far lower, even below the crystal.", "Where a cation has a lone pair, as Pb, Bi and Sn can, r²SCAN can greatly overstate the polar distortion, as it did in PbTiO₃ and Sn₂P₂S₆.", "The values leave out spin–orbit coupling.", "The remaining notes are on the crystal's structure and ground state.", "Without spin–orbit coupling, the gap in r²SCAN of a compound of Pb, Bi or Po can be far wider than the real one, as it is in PbTe and Bi₂Te₃.", "With spin–orbit coupling a gap in r²SCAN is usually too narrow, so it needn't be nearer the real one than the gap without."], "caution": "Some of these results are doubtful; see the notes after them.", "values": {"spontaneous_polarisation_μC_per_cm2": 20.1, "switching_barrier_upper_bound_meV_per_atom": 12.7, "polar_well_depth_upper_bound_meV_per_atom": 12.7, "ideal_switching_field_upper_bound_MV_per_cm": 11.9, "its_components_along_the_axes_μC_per_cm2": {"b": -20.1}, "quanta_between_branches_μC_per_cm2": {"b": 35.0}, "shifts_along_the_polarisation_Å": {"Bi": 0.23, "Si": 0.11, "F1": -0.16, "F2": -0.45, "F3": -0.05, "F4": 0.15, "F5": -0.01, "F6": 0.31, "F7": 0.2}, "reference_band_gap_eV": 5.74, "reference_energy_above_the_crystal_meV_per_atom": 12.7, "reference_structure": {"space_group": "P2_1/m", "cell": {"a": 6.05, "b": 4.98, "c": 7.822, "beta": 101.45}, "sites": [["Bi", "2e", 0.1638, 0.25, 0.1799], ["Si", "2e", 0.3034, 0.25, 0.7168], ["F", "2e", 0.2609, 0.25, 0.4987], ["F", "2e", 0.3447, 0.25, 0.9402], ["F", "2e", 0.8846, 0.25, 0.9462], ["F", "4f", 0.102, 0.0115, 0.7096], ["F", "4f", 0.4976, 0.5124, 0.2727]]}}, "structure": {"cell": {"a": 5.915, "b": 5.185, "c": 7.864, "beta": 100.4}, "sites": [["Bi", "2a", 0.1689, 0, 0.1841], ["Si", "2a", 0.2996, 0.0233, 0.7174], ["F", "2a", 0.0681, 0.8357, 0.7176], ["F", "2a", 0.1031, 0.6301, 0.0387], ["F", "2a", 0.127, 0.2921, 0.7105], ["F", "2a", 0.2535, 0.0156, 0.5013], ["F", "2a", 0.3488, 0.0452, 0.9386], ["F", "2a", 0.4739, 0.7227, 0.2852], ["F", "2a", 0.4752, 0.7674, 0.732]], "relaxed_in": "r²SCAN", "starting_structure": "a guess, made by putting other elements into another crystal's structure, and relaxing or resizing it with learned potentials"}, "ground_state": {"method": "r²SCAN", "program": "dft", "energy_above_hull_meV_per_atom": 0, "magnetic_order": "none"}, "notes_on_the_results": {"notes": ["The path has a gap at every point that was calculated.", "The search went on to far references, which take a large shear, or a shift of over 1.2 Å for some atom or 0.56 Å as a root mean square. Their paths' values are printed only for comparison, since a real crystal may well not switch by so long a route.", "A far one, in space group P2_12_12, lies 166 meV per atom above the crystal. Its unrelaxed path's barrier is 937 meV per atom, and it carries 84.9 μC/cm²."]}, "run_times": {"this_property": ["r²SCAN relaxation, 3 runs (18 atoms): from 12 s (120 k-points, 2 steps) to 24 s (54 k-points, 18 steps) on 16 vCPUs (AMD EPYC), summing to 50 s.", "r²SCAN relaxation (18 atoms, 36 k-points, 2 steps): 16 s on 4 vCPUs (AMD EPYC).", "r²SCAN single point (18 atoms, 160 k-points): 8 s on 16 vCPUs (AMD EPYC).", "r²SCAN single point with band energies, 2 runs (18 atoms): 10 s (48 k-points, bands at 99 k-points) and 15 s (36 k-points, bands at 73 k-points) on 16 vCPUs (AMD EPYC).", "r²SCAN single point with band energies, 4 runs (18 atoms): from 15 s (48 k-points, bands at 15 k-points) to 26 s (36 k-points, bands at 26 k-points) on 4 vCPUs (AMD EPYC), summing to 74 s.", "r²SCAN single point with Berry-phase polarisation, 17 runs (18 atoms, 100 k-points): 19 to 34 s each on 4 vCPUs (AMD EPYC), summing to 7.8 min.", "The learned potential PET-OMat, screening of polarisation-switching paths (18 atoms, 6 paths): 26 s on 4 vCPUs (Intel Xeon).", "Together these used 61 vCPU-minutes."]}}